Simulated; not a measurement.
{"formula": "Zr6ZnTe2", "space_group": "P-62m", "property": "optical response and colour of a metal", "method": {"name": "r²SCAN", "program": "dft", "known_error": "In our tests on 21 metals, its reflectance near 633 nm missed the measured one by 4 percentage points in the median, but by 19 to 28 in copper, TiN and AuAl₂, and in an earlier test by 38 in VN."}, "notes": ["The spectrum is that of independent particles, without local fields or spin–orbit coupling. The free electrons' damping isn't calculated, but taken as 0.1 eV. The transitions between bands are smeared by 0.1 eV, and their lifetimes, which would smooth peaks and dips, are left out.", "A reflectance is a flat surface's at normal incidence, and the colour is that of its mirror reflection in daylight. They and ε are means over polarisations. The film is free-standing and has that mean ε, and the sunlight is AM1.5G. The sphere is far smaller than the wavelength, and a value for a range is a mean over photon energy. The dip is the lowest clear local minimum from 390 to 750 nm, and its place is only rough.", "The lowest plasmon is taken as the first energy at which ε₁ rises through zero with an ε₂ under 2, or under 5 if that zero is sharp. The strongest peak of energy loss can lie far higher. Over 8 eV ε₁ often grazes zero, so the plasmon can be many eV wide, and another zero could have counted. Its energy hasn't been tested against measurement."], "values": {"unscreened_plasma_energy_of_free_electrons_eV": 2.02, "least_unscreened_plasma_energy_over_polarisations_eV": 1.8, "polarisation_of_plasmon_and_onset": "along c", "lowest_plasmon_eV": 17.36, "interband_onset_eV": null, "reflectance_percent": {"450 nm": 48, "550 nm": 55, "633 nm": 55, "650 nm": 55}, "permittivity_at_633_nm": {"ε1": 1.1, "ε2": 22}, "dip_in_reflectance": {"wavelength_nm": 460, "reflectance_percent": 47}, "interband_ε2": {"0.5 eV": 42, "0.75 eV": 59, "1 eV": 40, "1.25 eV": 40, "1.5 eV": 29, "2 eV": 22, "3 eV": 15, "5 eV": 8.5}, "colour_CIELAB": {"L*": 78, "a*": 0, "b*": 6, "C*": 6}, "sunlight_absorbed_by_an_opaque_piece_percent": 43, "daylight_through_a_10_nm_film_percent": 23, "width_of_hyperbolic_range_eV": 0.0, "absorption_of_a_small_sphere_in_water_um2_per_um3": {"400 to 700 nm": 15, "700 to 1350 nm": 4.4}, "mean_interband_ε2_from_800_to_2500_nm": 43}, "structure": {"cell": {"a": 7.613, "c": 3.915}, "sites": [["Zr", "3f", 0.4078, 0, 0], ["Zr", "3g", 0.7577, 0, 0.5], ["Zn", "1a", 0, 0, 0], ["Te", "2d", "1/3", "2/3", 0.5]], "relaxed_in": "r²SCAN", "starting_structure": "a calculated one from the Alexandria database"}, "ground_state": {"method": "r²SCAN", "program": "dft", "energy_above_hull_meV_per_atom": 0, "magnetic_order": "none"}, "notes_on_the_results": {"notes": ["The free electrons' plasma energy is 2.02 eV (1.8 across c and 2.4 along c). The plasmon is given for light polarised along c, where the crystal conducts best. That polarisation's ε₁ first rises through zero at 0.33 eV, but with an ε₂ of 43 that is too damped to count as a plasmon. The lowest zero that is sharp, or has little loss, is the plasmon at 17.36 eV.", "Up to 8 eV, the mean ε₂ of the transitions between bands has local peaks of 61 at 0.7 eV, 11 at 5.2 eV and 7.9 at 7.2 eV. For light polarised along c, the ε₂ of the transitions between bands is already over 1 at 0.3 eV, the lowest energy that is looked at, so no onset is given. A clear window, in which it stays under 1 just above the plasmon, is looked for only where the plasmon lies under 5 eV.", "At 633 nm, by axis, ε is 3.0 + 21i across c and −2.6 + 24i along c. Depending on the polarisation, it reflects 53% across c and 59% along c, a contrast of 6 points.", "The absorption of a small sphere of it in water has no strong, clear peak between 0.5 and 5 eV, but rises to 48 μm² per μm³ by 5 eV. The sphere's plasmon needs ε₁ near −3.5 and a small ε₂.", "From 6.30 eV to 7.12 eV, ε₁ is negative for one polarisation and positive for another, and that is the widest of several such stretches. But to count as hyperbolic it has to be larger in size than ε₂ in both, and no such range is 0.05 eV wide. Within that stretch it comes nearest at 6.84 eV, where ε is 1.5 + 6.8i across c and −1.4 + 6.4i along c."]}, "run_times": {"this_property": ["r²SCAN single point with independent-particle optics (9 atoms, 396 k-points, 86 empty bands): 55 min on 4 vCPUs (AMD EPYC)."]}}